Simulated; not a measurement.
{"formula": "LaYAuSi3", "space_group": "Fmmm", "property": "electric field gradients and quadrupole couplings", "method": {"name": "r²SCAN", "program": "dft", "known_error": "These runs use's own PAW data, which differ from the ground state's."}, "notes": ["The gradients are for atoms at rest. Vzz is the tensor's principal value of largest size. A coupling is the size of eQVzz/h, for the isotope's tabulated quadrupole moment Q (Stone, IAEA, INDC(NDS)-0833, 2021). A site's number counts its element's sites in the structure's order.", "Spin–orbit coupling is left out, which can move the gradients at and beside Au. In our tests it moved some heavy elements' by next to nothing, and Bi's in Bi₂Se₃ by over half."], "caution": "Some of these results are doubtful; see the notes after them.", "values": {"sites": {"La": {"Vzz_1e21_V_per_m2": -2.3, "asymmetry": 0.04, "isotope": "139La", "quadrupole_coupling_size_MHz": 11.4, "highest_NQR_line_MHz": 2.45}, "Y": {"Vzz_1e21_V_per_m2": -1.51, "asymmetry": 0.28}, "Au": {"Vzz_1e21_V_per_m2": 9.71, "asymmetry": 0.25, "Vzz_axis": "along b", "isotope": "197Au", "quadrupole_coupling_size_MHz": 128, "highest_NQR_line_MHz": 64.9}, "Si1": {"Vzz_1e21_V_per_m2": 1.81, "asymmetry": 0.08}, "Si2": {"Vzz_1e21_V_per_m2": 2.27, "asymmetry": 0.58}}}, "structure": {"cell": {"a": 8.207, "b": 8.654, "c": 14.314}, "sites": [["La", "8h", 0, 0.2445, 0], ["Y", "8f", 0.25, 0.25, 0.25], ["Au", "8i", 0, 0, 0.33], ["Si", "8i", 0, 0, 0.1642], ["Si", "16n", 0.2477, 0, 0.0831]], "relaxed_in": "r²SCAN", "starting_structure": "a calculated one from the Open Quantum Materials Database"}, "ground_state": {"method": "r²SCAN", "program": "dft", "energy_above_hull_meV_per_atom": 8, "magnetic_order": "none"}, "notes_on_the_results": {"notes": ["By Löwdin's projections in the DFT code, Au's d orbitals hold 9.51 electrons, and dxy + dx²−y² − (dxz + dyz)/2 − dz² is −0.09, with z along the axis of Vzz. These counts move charge from anions to cations, so they compare only between sites with like neighbours, and to about 0.03 electron. A positive imbalance makes Vzz more positive, but uneven p orbitals, which aren't counted, often outweigh it.", "The gradient at Au is less sure than the known error says. Those of linear gold(I) were 11 to 38% too small, and those of square-planar gold(III) up to 1.9 mm/s off, most of all where the measured one is near zero.", "At La, Y, Si1 and Si2, a coarser mesh of k-points may change the gradient by up to a quarter, or by 0.04 × 10²¹ V/m² where it is small."]}, "run_times": {"this_property": ["r²SCAN single point with electric field gradients (12 atoms, 864 k-points): 49 s on 4 vCPUs (Intel Xeon).", "r²SCAN single point with electric field gradients on a coarser k-mesh as a check (12 atoms, 360 k-points): 22 s on 4 vCPUs (Intel Xeon).", "r²SCAN single point (12 atoms, 360 k-points): 11 s on 16 vCPUs (AMD EPYC).", "Together these used 7.7 vCPU-minutes."]}}